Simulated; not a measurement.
{"formula": "ZrAuIn", "space_group": "F-43m", "property": "electronic permittivity and Born charges", "method": {"name": "HSE06 perturbation theory, with the ions held, on the structure from r²SCAN", "program": "dft", "known_error": "In our tests of HSE06 on 19 crystals without moments, the electronic permittivity was typically 2% from the measured one, and at worst 35% too low."}, "notes": ["The indices and the reflectance, at normal incidence, hold well below the gap and above the vibrations, and the polarisability is by Clausius and Mossotti's relation.", "The structure's stability wasn't tested in HSE06.", "The values leave out spin–orbit coupling.", "The remaining notes are on the crystal's structure and ground state.", "In an intermetallic compound, boride, carbide or silicide of a transition metal, the gap in r²SCAN can be too wide as well as too narrow.", "With spin–orbit coupling a gap in r²SCAN is usually too narrow, so it needn't be nearer the real one than the gap without."], "caution": "Some of these results are doubtful; see the notes after them.", "structure": {"cell": {"a": 6.467}, "sites": [["Zr", "4a", 0, 0, 0], ["Au", "4c", 0.25, 0.25, 0.25], ["In", "4b", 0.5, 0.5, 0.5]], "relaxed_in": "r²SCAN", "starting_structure": "a calculated one from the Materials Project"}, "values": {"electronic_permittivity": 19.7, "refractive_index": 4.44, "principal_refractive_indices": [4.438, 4.438, 4.438], "birefringence": 0.0, "reflectance_below_the_gap": 0.4, "electronic_polarisability_Å3_per_formula_unit": 13.9, "electronic_permittivity_tensor": [[19.7, 0, 0], [0, 19.7, 0], [0, 0, 19.7]], "born_charges_e": [{"site": "Zr", "mean": 2.51}, {"site": "Au", "mean": -3.17}, {"site": "In", "mean": 0.67}]}, "ground_state": {"method": "r²SCAN", "program": "dft", "energy_above_hull_meV_per_atom": 0, "magnetic_order": "none"}, "notes_on_the_results": {"notes": ["Where the gap without exact exchange is narrow or closed, as it is here, HSE06's electronic permittivity can be far off."]}, "run_times": {"this_property": ["HSE06 single point (3 atoms, 5×5×5 k-mesh): 7 s on 16 vCPUs (AMD EPYC).", "HSE06 DFPT permittivity and Born charges with their ground state (3 atoms, 5×5×5 k-mesh, 6×6×6 k-mesh for the field's response in a reduced basis, 10×10×10 k-mesh for the sum of the electric susceptibility, 3×3×3 k-mesh for the exact exchange in that response): 94 s on 16 vCPUs (AMD EPYC).", "Together these used 27 vCPU-minutes."]}}